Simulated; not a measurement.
{"material": "amorphous SiO₂/largely crystalline HfO₂ with an oxide layer of 75% Zr and 25% Sc", "family": "dipole layers between amorphous silica and largely crystalline hafnia", "design": {"dopant": "Zr", "codopant": "Sc", "share": 25}, "added_cations_1e14_per_cm2": {"Sc": 1.81, "Zr": 5.44}, "method": "Learned potentials made this structure. NEP89 quenched the two films, and PET-MAD relaxed them, and then, with every mass set to 25 u, melted the middle of the stack at 5000 K, held it at 3200 K for 4.5 ps, cooled it to 1400 K in 9 ps and then to 100 K, and relaxed it. r²SCAN at 500 eV (PAW, Γ point, dipole correction) then relaxed it for up to 12 steps, towards 0.12 eV/Å. Atoms tagged 0 stayed where the potentials put them, and those tagged 2 moved as one body. The undoped stacks' and crystalline oxides' values were calculated beforehand in the DFT code, with the same PAW files. A threshold shift is the vacuum step of a blank, which is the same stack with a layer of HfO₂, less this stack's.", "check_against_measurements": "This method missed its check: for six elements, differences between mean shifts were 0.32 V off, where 0.25 was allowed and predicting no change gives 0.44. That supports a large change's direction, and not its size. The other quantities are unchecked. Measured with Sc alone, in other stacks: −0.05 V for a whole film of its oxide, with fixed charge taken out (Adachi et al., ECS Transactions 11(4), 157, 2007). No measured shift was compared for Zr.", "limits": "There is no silicon channel, gate metal or fixed charge, and the layer was put at the interface by hand. The potentials have no explicit long-range electrostatics. PET-MAD's energies favour large dipoles more than r²SCAN's do, so it probably exaggerates differences between layers. The slab's free faces can set its gap. The melt's height is fixed by an assumed volume for each oxide, which the added thickness mostly repeats.", "note": "This is one small glass. Its step scatters from glass to glass by 0.6 to 1.2 V, depending on the layer, so only the mean of many is a prediction. A state's shares are as the DFT code divides it among the atoms, and another division would give other shares.", "zero_of_the_shifts": "The blank only adds HfO₂ to HfO₂, which should shift nothing, yet its vacuum step lies 0.26 ± 0.05 V from that of the stack with no layer, for an unknown cause. So the zero of these shifts is unsure by about that much, and those from the blank were mostly more negative than the measured ones. This layer's mean shift is negative from the blank and positive from the stack with no layer, so the calculation doesn't show which way it moves a threshold.", "threshold_shift_of_all_cells_V": {"mean": -0.095, "standard_error": 0.066, "cells": 127, "mean_from_the_stack_with_no_layer": 0.167}, "r2SCAN": {"vacuum_step_hafnia_less_silica_eV": -0.82, "slab_gap_eV": 3.669, "highest_filled_state_shares": {"Si": 0.0, "O": 0.95, "Hf": 0.05, "Zr": 0.0, "Sc": 0.0}, "lowest_empty_state_shares": {"Si": 0.01, "O": 0.25, "Hf": 0.09, "Zr": 0.09, "Sc": 0.56}, "threshold_shift_V": -1.581, "largest_force_left_eV_per_angstrom": 0.456, "dopants": {"Sc": {"effective_coordination_number": 4.93, "oxygen_bond_angstrom": 2.112, "share_of_its_oxygens_on_Si": 0.4, "share_of_its_oxygens_on_Hf": 0.6}, "Zr": {"effective_coordination_number": 4.58, "oxygen_bond_angstrom": 2.048, "share_of_its_oxygens_on_Si": 0.42, "share_of_its_oxygens_on_Hf": 0.54}}, "Si_O_Si_bridges": 40, "oxygens_on_one_Si": 16, "O_O_bonds": 0}, "structure_from_the_learned_potentials": {"cell_angstrom": [10.5, 10.5, 29.0], "elements": "Si O O O O O Si Si Si O O Si O O O O Si O Si O O Si Si O O O Si O O Si O O Si Si O Si O Si O O Si Si Si O O O O O Si O O O O O O O O O Si O O O Si O Si O Si O O O Si O Hf Hf Hf O O O O O O O O O O O O Hf Hf Hf O O Hf Hf Hf O Hf Hf O Hf Hf O O O O O Hf O O O Hf Hf O Hf O O O Hf O Hf O O O O O O O O Hf O O O O O O Hf Hf Hf O Hf O O O O O O Zr Sc O O O O Sc O Zr O O O O Zr O O Zr O O Zr Zr", "tags": "11100010111010010101100000010100011110001100100101010010101101101001010122221122211221111112112221212121112211112111221221111222221221212221112211111111111111111111111", "positions_angstrom": [[9.701, 6.106, 10.876], [8.975, 5.118, 9.8], [1.109, 9.762, 14.782], [1.648, 9.165, 5.565], [3.771, 7.743, 5.187], [7.476, 1.032, 5.828], [1.244, 2.413, 12.699], [8.667, 5.42, 8.242], [1.559, 2.761, 16.464], [3.307, 9.633, 12.166], [7.078, 3.918, 13.59], [5.131, 8.196, 5.974], [1.091, 3.111, 11.22], [7.151, 5.95, 8.122], [3.136, 3.356, 7.131], [9.271, 4.735, 18.792], [9.757, 3.975, 6.219], [9.082, 5.852, 12.335], [4.71, 3.02, 7.103], [3.855, 1.31, 10.614], [2.109, 4.367, 9.222], [0.182, 9.459, 6.181], [2.316, 7.725, 5.884], [6.136, 0.165, 7.851], [9.752, 8.157, 5.844], [8.655, 4.036, 7.408], [6.038, 0.501, 6.291], [0.192, 1.192, 12.692], [9.465, 2.635, 5.414], [1.694, 4.53, 10.754], [4.958, 1.707, 6.165], [1.26, 6.576, 5.464], [10.224, 6.617, 6.029], [3.727, 0.71, 12.132], [2.686, 1.679, 12.918], [5.131, 2.216, 10.151], [1.051, 2.412, 18.006], [5.891, 5.716, 7.133], [1.317, 1.88, 8.432], [0.708, 3.971, 6.936], [6.421, 10.349, 9.412], [4.505, 4.577, 12.138], [0.189, 0.71, 8.591], [9.818, 6.382, 7.6], [7.803, 9.546, 9.691], [0.458, 9.828, 7.757], [9.933, 0.17, 5.466], [6.454, 1.294, 10.174], [9.016, 1.282, 6.182], [5.187, 3.351, 11.328], [6.062, 6.858, 5.959], [10.225, 0.624, 10.162], [9.345, 1.273, 7.802], [4.539, 5.926, 8.024], [5.322, 9.481, 10.201], [2.402, 7.455, 7.494], [9.351, 7.599, 10.385], [9.585, 5.311, 5.291], [9.545, 0.655, 11.676], [3.622, 7.431, 9.902], [4.741, 8.423, 7.545], [5.431, 5.833, 11.658], [8.275, 8.653, 10.969], [5.104, 2.772, 8.647], [0.54, 0.213, 15.898], [5.697, 9.625, 5.468], [1.774, 3.389, 8.001], [2.959, 4.871, 11.732], [5.662, 4.224, 6.533], [1.187, 3.684, 13.687], [3.788, 7.325, 8.301], [7.024, 7.86, 11.72], [4.447, 4.554, 23.373], [7.947, 9.807, 23.391], [6.196, 1.89, 22.276], [7.947, 0.775, 21.998], [6.412, 6.347, 14.474], [0.563, 1.853, 15.535], [6.198, 8.512, 23.76], [4.448, 3.301, 21.788], [7.95, 8.556, 21.806], [2.598, 9.841, 19.528], [6.295, 8.043, 16.533], [6.194, 5.702, 23.805], [6.193, 0.456, 23.812], [7.653, 9.951, 18.018], [2.956, 1.858, 16.341], [4.798, 7.477, 15.329], [4.347, 8.734, 19.668], [7.949, 9.165, 16.135], [6.137, 7.411, 19.999], [4.447, 0.774, 21.991], [9.818, 1.059, 18.376], [4.5, 3.496, 19.714], [4.446, 9.808, 23.388], [0.946, 0.775, 21.992], [0.946, 4.556, 23.378], [6.154, 6.336, 18.092], [4.449, 8.554, 21.804], [6.235, 0.906, 18.611], [7.945, 4.554, 23.376], [6.25, 4.649, 19.243], [2.696, 0.458, 23.809], [7.542, 5.15, 16.706], [3.988, 9.37, 15.172], [3.255, 4.767, 18.901], [2.698, 7.144, 22.285], [9.693, 3.262, 23.751], [4.567, 10.394, 17.744], [9.54, 2.052, 20.104], [6.176, 4.383, 15.41], [0.915, 8.407, 19.683], [9.7, 8.515, 23.761], [7.956, 8.719, 19.727], [7.96, 2.061, 18.123], [6.074, 9.938, 19.969], [7.947, 6.03, 21.993], [9.696, 1.893, 22.28], [1.752, 4.386, 16.247], [9.698, 7.145, 22.286], [2.698, 5.703, 23.806], [2.674, 7.394, 20.141], [9.858, 9.861, 19.43], [9.672, 7.495, 20.22], [2.985, 2.059, 20.106], [2.698, 3.263, 23.744], [0.942, 3.302, 21.794], [9.698, 0.458, 23.813], [2.697, 1.891, 22.274], [7.946, 3.302, 21.791], [5.89, 2.344, 15.411], [9.696, 5.703, 23.806], [0.948, 6.027, 21.992], [2.875, 6.775, 15.67], [0.947, 8.553, 21.804], [8.071, 3.465, 19.647], [0.946, 9.809, 23.387], [6.197, 7.145, 22.284], [6.195, 3.26, 23.745], [2.826, 1.049, 18.408], [4.71, 2.271, 18.171], [0.841, 6.98, 18.051], [4.448, 6.027, 21.987], [2.697, 8.515, 23.758], [1.182, 10.5, 17.422], [9.151, 7.607, 15.941], [9.352, 6.184, 17.388], [2.407, 8.607, 13.86], [9.102, 9.611, 11.989], [7.092, 10.45, 14.797], [4.917, 5.513, 16.56], [5.114, 0.919, 12.999], [4.515, 0.682, 15.746], [4.231, 7.522, 13.358], [4.744, 8.043, 11.412], [0.768, 5.82, 10.871], [8.244, 1.504, 12.182], [7.999, 7.26, 18.316], [9.475, 0.092, 16.364], [2.687, 6.131, 17.672], [4.277, 7.418, 18.087], [4.327, 4.517, 13.776], [6.868, 1.583, 13.637], [1.511, 6.844, 13.447], [6.274, 2.188, 20.19], [7.176, 5.836, 12.768], [2.288, 5.295, 14.19]]}, "structure_after_r2SCAN": {"cell_angstrom": [10.5, 10.5, 29.0], "elements": "Si O O O O O Si Si Si O O Si O O O O Si O Si O O Si Si O O O Si O O Si O O Si Si O Si O Si O O Si Si Si O O O O O Si O O O O O O O O O Si O O O Si O Si O Si O O O Si O Hf Hf Hf O O O O O O O O O O O O Hf Hf Hf O O Hf Hf Hf O Hf Hf O Hf Hf O O O O O Hf O O O Hf Hf O Hf O O O Hf O Hf O O O O O O O O Hf O O O O O O Hf Hf Hf O Hf O O O O O O Zr Sc O O O O Sc O Zr O O O O Zr O O Zr O O Zr Zr", "tags": "11100010111010010101100000010100011110001100100101010010101101101001010122221122211221111112112221212121112211112111221221111222221221212221112211111111111111111111111", "positions_angstrom": [[9.882, 6.244, 10.827], [9.01, 5.274, 9.82], [1.612, 10.143, 14.664], [1.648, 9.165, 5.565], [3.771, 7.743, 5.187], [7.476, 1.032, 5.828], [1.441, 2.434, 12.737], [8.667, 5.42, 8.242], [1.71, 3.182, 16.095], [3.528, 9.626, 12.104], [7.345, 4.038, 13.508], [5.131, 8.196, 5.974], [1.195, 3.217, 11.317], [7.151, 5.95, 8.122], [3.136, 3.356, 7.131], [9.682, 5.407, 18.4], [9.757, 3.975, 6.219], [9.337, 5.973, 12.309], [4.71, 3.02, 7.103], [4.01, 1.307, 10.6], [2.166, 4.342, 9.212], [0.182, 9.459, 6.181], [2.316, 7.725, 5.884], [6.136, 0.165, 7.851], [9.752, 8.157, 5.844], [8.655, 4.036, 7.408], [6.038, 0.501, 6.291], [0.322, 1.262, 12.72], [9.465, 2.635, 5.414], [1.82, 4.585, 10.741], [4.958, 1.707, 6.165], [1.26, 6.576, 5.464], [10.224, 6.617, 6.029], [3.922, 0.695, 12.107], [2.847, 1.626, 12.875], [5.255, 2.228, 10.126], [1.485, 2.915, 17.742], [5.891, 5.716, 7.133], [1.317, 1.88, 8.432], [0.708, 3.971, 6.936], [6.543, 10.37, 9.374], [4.671, 4.634, 12.055], [0.189, 0.71, 8.591], [9.818, 6.382, 7.6], [7.95, 9.595, 9.585], [0.458, 9.828, 7.757], [9.933, 0.17, 5.466], [6.589, 1.324, 10.126], [9.016, 1.282, 6.182], [5.361, 3.359, 11.306], [6.062, 6.858, 5.959], [10.358, 0.631, 10.168], [9.345, 1.273, 7.802], [4.539, 5.926, 8.024], [5.473, 9.495, 10.174], [2.402, 7.455, 7.494], [9.594, 7.766, 10.392], [9.585, 5.311, 5.291], [9.675, 0.796, 11.656], [3.652, 7.459, 9.893], [4.741, 8.423, 7.545], [5.601, 5.855, 11.498], [8.429, 8.765, 10.91], [5.104, 2.772, 8.647], [0.918, 0.378, 15.856], [5.697, 9.625, 5.468], [1.774, 3.389, 8.001], [3.124, 4.925, 11.649], [5.662, 4.224, 6.533], [1.552, 3.609, 13.837], [3.788, 7.325, 8.301], [7.202, 7.895, 11.597], [4.855, 5.315, 22.854], [8.355, 10.567, 22.872], [6.604, 2.65, 21.758], [8.355, 1.535, 21.48], [6.602, 6.438, 14.22], [0.502, 2.053, 15.724], [6.606, 9.273, 23.242], [4.856, 4.062, 21.27], [8.358, 9.317, 21.287], [3.115, 10.629, 19.354], [6.692, 8.333, 16.007], [6.602, 6.462, 23.287], [6.601, 1.216, 23.294], [7.767, 10.488, 17.434], [3.089, 2.304, 15.868], [5.069, 7.673, 15.1], [4.815, 9.519, 19.142], [8.356, 9.404, 15.706], [6.601, 8.143, 19.481], [4.855, 1.534, 21.472], [10.164, 1.814, 17.907], [4.9, 4.198, 19.233], [4.854, 10.569, 22.869], [1.354, 1.536, 21.473], [1.354, 5.316, 22.86], [6.655, 6.97, 17.694], [4.857, 9.314, 21.286], [6.581, 1.578, 17.989], [8.353, 5.315, 22.858], [6.634, 5.361, 18.929], [3.104, 1.219, 23.29], [7.902, 5.538, 16.446], [4.318, 9.558, 14.891], [3.478, 5.414, 18.651], [3.106, 7.905, 21.767], [10.101, 4.023, 23.233], [4.839, 10.961, 17.352], [9.91, 2.808, 19.602], [6.518, 4.628, 15.361], [1.254, 9.333, 19.14], [10.108, 9.275, 23.243], [8.355, 9.457, 19.194], [8.348, 2.711, 17.576], [6.453, 10.716, 19.488], [8.355, 6.79, 21.474], [10.104, 2.653, 21.762], [1.697, 4.816, 15.986], [10.106, 7.906, 21.768], [3.106, 6.464, 23.287], [3.006, 8.118, 19.475], [10.078, 10.688, 19.051], [10.088, 8.302, 19.706], [3.398, 2.817, 19.677], [3.106, 4.023, 23.225], [1.35, 4.063, 21.276], [10.106, 1.218, 23.294], [3.105, 2.652, 21.756], [8.354, 4.063, 21.272], [6.21, 2.435, 15.308], [10.104, 6.463, 23.288], [1.356, 6.788, 21.474], [3.101, 7.103, 15.511], [1.355, 9.314, 21.286], [8.42, 4.149, 19.162], [1.354, 10.57, 22.868], [6.605, 7.906, 21.766], [6.603, 4.021, 23.227], [3.221, 1.719, 18.085], [4.99, 2.953, 17.676], [1.131, 7.786, 17.598], [4.856, 6.788, 21.469], [3.105, 9.276, 23.24], [1.673, 10.789, 17.337], [9.486, 7.804, 15.273], [9.905, 6.751, 16.94], [2.594, 8.654, 13.805], [9.109, 9.79, 11.969], [7.748, 10.759, 14.35], [5.282, 5.886, 16.372], [5.271, 1.005, 13.017], [4.596, 0.99, 15.263], [4.302, 7.459, 13.217], [4.882, 8.024, 11.321], [0.935, 5.908, 10.752], [8.472, 1.828, 11.932], [8.516, 7.988, 17.714], [9.948, -0.02, 16.327], [3.034, 6.95, 17.653], [4.765, 8.059, 17.611], [4.534, 4.587, 13.676], [7.116, 1.844, 13.42], [1.615, 6.92, 13.371], [6.666, 2.862, 19.626], [7.408, 5.891, 12.574], [2.541, 5.477, 14.138]]}, "run_times": ["melt and quench of 2 cells with the learned potential PET-MAD, 64 runs (167 atoms): 2,352 to 5,204 s each on 4 vCPUs (AMD EPYC, Intel Xeon).", "r²SCAN relaxation, 128 runs (167 atoms): 99 to 1,208 s each on 16 vCPUs (AMD EPYC, Intel Xeon).", "HSE06 single point, 4 runs (167 atoms): 460 to 646 s each on 16 vCPUs (AMD EPYC)."]}